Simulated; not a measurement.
{"formula": "BaAuSn", "space_group": "Imm2", "property": "relaxed structure and formation energy", "method": {"name": "r²SCAN", "program": "dft", "known_error": "On alloys and other crystals with few anions or none in our tests, it missed measured formation enthalpies by 0.05 eV per atom and volumes by 1.5% on average. Its competing phases and elements may have used any of our builds. Put on one zero, their energies agreed within 0.13 meV per atom in nine of ten, but about one magnetic run in fifty ended in another state."}, "notes": ["A learned potential took the relaxation's first steps, and DFT finished it. No distortion of lower symmetry was looked for, except any that an order of spins or orbitals brings, so the crystal may be unstable against one.", "The values with spin–orbit coupling rest on a further run, with no atom moved. All the others leave it out.", "The hull is built from a list of measured and predicted phases of these elements, in the same method. Most of those were relaxed by a learned potential and then loosely by DFT, which in a few left the potential's cell as it was.", "In our tests the cohesive energies of 22 transition metals missed by 0.4 eV per atom on average, and a compound carries its elements' errors in proportion.", "The states at the Fermi level are averaged over about 0.1 eV.", "A label such as Ba1 counts that element's sites, in the structure's order.", "The formation energy is relative to bcc Ba, fcc Au and grey Sn.", "r²SCAN puts grey tin, the reference for Sn, about 0.1 eV per atom too far below white tin, the metal (against the real difference in Mehl et al., arXiv:2010.07168). So a metal's formation energy can be about 0.1 eV too high for each Sn atom, as our fit to measured intermetallics also finds, with a wide scatter. That changes its energy above the hull only where elemental Sn is a competing phase."], "values": {"formation_energy_eV_per_atom": -0.807, "energy_above_hull_meV_per_atom": 0, "cohesive_energy_eV_per_atom": 3.71, "band_gap_eV": 0.0, "states_at_fermi_level_per_eV_per_atom": 0.27, "unenhanced_sommerfeld_coefficient_mJ_per_K2_per_mol_of_atoms": 0.64, "density_g_per_cm3": 8.53, "volume_Å3_per_atom": 29.38, "magnetic_order": "none", "formation_energy_with_spin_orbit_eV_per_atom": -0.81, "band_gap_with_spin_orbit_eV": 0.0, "states_at_fermi_level_with_spin_orbit_per_eV_per_atom": 0.27, "dimensions_of_bonding": 3, "is_polar": true, "nearest_neighbours_Å": {"Au–Sn": 2.88, "Ba–Au": 3.41, "Ba–Sn": 3.44}, "neighbours": {"Ba1": "6 Sn (4 at 3.44 and 2 at 3.58 Å), 6 Au (4 at 3.55 and 2 at 3.70 Å) and 2 Ba at 4.19 Å", "Ba2": "6 Au (2 at 3.41 and 4 at 3.56 Å), 6 Sn (2 at 3.53 and 4 at 3.75 Å) and 2 Ba at 4.19 Å", "Au": "3 Sn (2 at 2.88 and 1 at 2.94 Å), 6 Ba at 3.41 to 3.70 Å and 1 Au at 3.69 Å", "Sn": "3 Au (2 at 2.88 and 1 at 2.94 Å), 1 Sn at 3.13 Å and 6 Ba at 3.44 to 3.75 Å"}, "lowest_mixture_of_other_formulas": [{"formula": "Ba3Au2Sn4", "space_group": "C2/m", "share_of_atoms": 0.75, "formation_energy_eV_per_atom": -0.773, "structure_is_from": "Alexandria"}, {"formula": "BaAu2", "space_group": "P6/mmm", "share_of_atoms": 0.25, "formation_energy_eV_per_atom": -0.816, "structure_is_from": "the Materials Project"}], "energy_above_that_mixture_meV_per_atom": -23}, "structure": {"cell": {"a": 4.988, "b": 8.27, "c": 8.548}, "sites": [["Ba", "2a", 0, 0, 0], ["Ba", "2b", 0, 0.5, 0.0798], ["Au", "4d", 0, 0.2234, 0.3755], ["Sn", "4d", 0, 0.3107, 0.7092]], "relaxed_in": "r²SCAN", "before_relaxation": {"source": "a calculated one from the Open Quantum Materials Database", "space_group": "Imm2", "cell": {"a": 5.029, "b": 8.282, "c": 8.623}, "sites": [["Ba", "2a", 0, 0, 0], ["Ba", "2b", 0, 0.5, 0.0805], ["Au", "4d", 0, 0.2197, 0.3754], ["Sn", "4d", 0, 0.3105, 0.709]]}}, "notes_on_the_results": {"notes": ["Another structure of this formula, one built by analogy with a form of BaAuSi, in space group P-6m2, lies 29 meV per atom above the crystal.", "The relaxed crystal is itself among the listed phases, one from OQMD.", "No lower state came from starting with parallel spins.", "Its electrons could fill whole bands, but these overlap the next by at least 1.12 eV."]}, "run_times": {"relaxation_and_ground_state": ["The learned potential PET-MAD, first guess at the structure, which DFT may not use (6 atoms): 13 s on 4 vCPUs (AMD EPYC).", "r²SCAN single point, 5 runs (6 atoms): from 12 s (48 k-points, spin-polarised) to 25 s (500 k-points) on 4 vCPUs (AMD EPYC), summing to 90 s.", "r²SCAN relaxation (6 atoms, 256 k-points, 4 steps): 14 s on 16 vCPUs (AMD EPYC).", "r²SCAN single point with band energies (6 atoms, 256 k-points, bands at 228 k-points): 13 s on 16 vCPUs (AMD EPYC).", "r²SCAN single point with density of states (6 atoms, 144 k-points, 1,152-point k-mesh for the density of states): 27 s on 4 vCPUs (AMD EPYC).", "r²SCAN+SOC single point with density of states (6 atoms, 144 k-points, 1,152-point k-mesh for the density of states): 34 s on 16 vCPUs (AMD EPYC).", "Together these used 25 vCPU-minutes."]}}